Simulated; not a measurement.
{"title": "HCl breaking the last Si–Si back bond of (*Si)SiF₃, on Si(110), with one F on each top Si atom (after 2 F₂)", "sort": "cleavage of the last back bond", "process": "chemical etching, by neutral molecules or atoms in a vacuum, with no ions, light or solvent", "equation": "(*Si)SiF₃ + HCl(g) → *SiH + SiClF₃(g)", "notation": "A star marks an atom that is bound to the rest of the solid, a dot a dangling bond, and (g) one molecule or atom in the gas.", "surface": "Si(110), with one F on each top Si atom. It was made from the H-ended face, with F in place of each H. The surface had already been through (*Si)(*SiF)₂SiF + F₂(g) → (*Si)(*SiF)SiF₂ + *SiF₂. Then came (*Si)(*SiF)SiF₂ + F₂(g) → (*Si)SiF₃ + *SiF₂. Each earlier step gave the lowest such product that a search found, whatever its barrier.", "molecules": ["HCl, hydrogen chloride"], "series": [{"series": "A molecule breaks one of a surface atom's bonds (the proton's relay: none; the surface: Si(110), with one F on each top Si atom; the site: 1; the bond: to *Si (a back bond); the atom's end groups: F₃; the atom's bonds to the solid: 1; the earlier steps: 2 × F₂)", "what_changes": "the etchant", "here": "HCl"}, {"series": "A molecule breaks one of a surface atom's bonds (the etchant: HCl; the proton's relay: none; the atom's end groups: F₃; the atom's bonds to the solid: 1; the earlier steps: 2 × F₂; the kind of bond: one to the solid)", "what_changes": "the surface and its site", "here": "Si(110), with one F on each top Si atom; site 1; (*Si)SiF₃; bond to *Si (a back bond)"}, {"series": "A molecule breaks one of a surface atom's bonds (the etchant: HCl; the proton's relay: none; the surface: Si(110), with one F on each top Si atom; the site: 1; the atom's end groups at first: F; the kind of bond: one to the solid; the earlier steps' gas: F₂)", "what_changes": "the number of earlier steps on that atom", "here": "2, (*Si)SiF₃, bond to *Si (a back bond)"}], "method": {"slab": "The slab was cut from the bulk crystal, with 5 atomic layers and an H-capped back. The lowest layer and its H are held. For this record DFT relaxed all but the 24 held atoms of the slab's 88 (Si₆₀H₁₂F₁₆), in a periodic cell of 11.53 by 10.87 Å at 90° (1.25 nm²) that is 27.5 Å high. The cell's sides and the held atoms' places were set beforehand, with our DFT code, another plane-wave PAW code.", "dft": "Plane-wave PAW DFT in VASP 6.6.1, with a cutoff of 500 eV, a 2×2 mesh of k-points shifted from Γ by 0.5 and 0.5 of a step, Gaussian smearing of 0.01 eV and a dipole correction. Each gas is one molecule in a box, at the same cutoff. The PAW datasets are VASP's Cl_h, F_GW_new, H_GW and Si, whose projectors are applied in real space on slabs. Structures were converged on r²SCAN+rVV10's own forces, to 0.03 eV/Å unless a doubt says otherwise, by our optimiser, in which a learned potential only chooses the next point. A few later relaxations took BFGS steps instead. Each energy is then a single point from a fresh start, with its total moment held at a whole number. Where a closed shell on a slab had orbitals that polarise easily, or a narrow gap, a start with opposed moments was tried too, and a triplet if that won, if the gap was narrow or, in r²SCAN+rVV10, if one atom had filled and empty levels close together. A molecule with a small gap was tried at other total moments. Other methods began from r²SCAN+rVV10's moments, and on a slab kept an open shell's total. The lowest state is given, and that search can miss a lower one. The values in HSE06-D3(BJ), rev-vdW-DF2 and RPBE are such single points on r²SCAN+rVV10's structures, and not those methods' own minima or saddles. RPBE has no dispersion term, so can put a state that dispersion binds, as it does a large adsorbed molecule, far too high. The values on a finer k-mesh are single points on the same structures. Short launches in RPBE start each run, seed its spins, and print the charges of r²SCAN+rVV10's orbitals, which they then hold still. Their energies and forces, of which VASP can warn, aren't used. HSE06's exact exchange is on VASP's coarser grid (PRECFOCK = Fast), which by an estimate puts about 1% of such cases off by 0.02 to 0.05 eV, or over 10% of a small value.", "search": "Paths were searched with the potential PET-MAD (PET-MAD-S 1.6, learned from r²SCAN without spin), with D3(BJ) added. From 1 choice of reacting atoms it relaxed 296 poses with the bonds half made, tried to climb from 14 of them to saddles, and drove the bonds from 30 other starts, and found 9 paths, repeats included. 3 of the lowest paths were then tried in DFT. A path, or another reaction altogether, may exist. Beside those counts, a second search from 30 new starts, with another learned potential, offered DFT one further path. The lowest product was also sought by a second search, from new starts. DFT also relaxed an adsorbed form that was built from a like step's. That gave the adsorbed complex.", "zero_point_terms": "They are harmonic, from the vibrations of 10 atoms at and around the reacting bonds, with all the others held. DFT's are from central differences of 0.03 Å, which soften the turning of an X–H, so that a free H₂'s or HF's reads up to about 200i cm⁻¹. "}, "known_errors": ["Where 17 saddles from the same search were set against experiments, mostly for small molecules on silicon and metals, r²SCAN+rVV10's energy from the gas was off by 0.38 eV on average (70% of their mean size), and too low in 16. Against seven measured activation energies of eliminations from silanes, halodisilanes and germanes in the gas, r²SCAN+rVV10 with zero-point terms was off by 0.18 eV on average (8%), and missed our mark on the changes between like reactions (0.28 eV off, or about 100% of their mean size). On those molecules ωB97M-V (7%) and CCSD(T) (5%) met our marks. The highest step of one atom's removal didn't predict the measured activation energies of eight whole etches of Si and SiO₂, and missed our mark. Three of those, all by halogens or their atoms, had a stage for which no path to a stable product was found, and the other five were off by 0.8 eV on average (about 80%). These checks, and any counts of repeated searches, are from calculations in our DFT code, another code. The quickest 26 of 28 steps that were searched afresh in both codes had the same sort of outcome, though in one a search found only a part of the path. Their r²SCAN+rVV10 barriers and other energies differed by a mean 0.018 eV (under 2%), and by at most 0.05 eV but for two reaction energies (0.13 and 0.28 eV), whose searches probably found different products. The other 2 weren't compared.", "In a random 44 steps with a whole barrier, a harder search from another seed moved that by a mean 0.04 eV (3%), and lowered no highest saddle by over 0.05 eV, but in two it found only a barrier 0.3 or 0.5 eV (5 or 48%) higher. Of eight with a partial or stray path, it lowered one by 1.05 eV (75% of those barriers' mean). Of 11 with no barrier, it gave a saddle in one. ", "Energies are electronic ones, extrapolated to no smearing, with no zero-point, thermal or entropy terms and no spin–orbit coupling. They hold for this slab and coverage, and the slab's size wasn't varied for this case.", "A surface that earlier steps prepared may not be in its lowest form. ", "The earlier steps leave the group in a pit, where its neighbours' new atoms can press on it, and its leaving relieves that strain. "], "reacting_bonds": {"mechanism_searched": "The reacting Si atom gains Cl, and the Si atom from which it parts gains H.", "where_the_product's_search_began": "directly", "bonds_to_form": ["Si49–Cl89", "Si46–H90"], "bonds_to_break": ["Cl89–H90", "Si49–Si46"]}, "outcome": "No path for this step was found, so the barrier is unknown. The search ended thus: “The search hadn't ended after 476 DFT calculations.” The product is the lowest that a separate search with the potential found, relaxed by DFT.", "values": [{"quantity": "barrier", "definition": "No path was found.", "eV": null}, {"quantity": "adsorption energy", "definition": "The energy of the adsorbed complex less that of the reactants apart. It's negative where the gas binds, before it reacts. Only places near the reacting sites were searched.", "eV": {"r²SCAN+rVV10": -0.24, "HSE06-D3(BJ)": -0.2, "rev-vdW-DF2": -0.21, "RPBE": 0.1, "r²SCAN+rVV10 on a finer k-mesh": -0.24}, "agreement": "The slab's 3 methods with dispersion agree on the sign, and span 0.04 eV, or 17% of r²SCAN+rVV10's value. RPBE, without dispersion, has the opposite sign to r²SCAN+rVV10.", "zero_point_term_to_add_eV": {"r²SCAN+rVV10": 0.03}}, {"quantity": "reaction energy", "definition": "The energy of the products apart less that of the reactants apart. It's negative where the step releases energy.", "eV": {"r²SCAN+rVV10": -1.91, "HSE06-D3(BJ)": -1.96, "rev-vdW-DF2": -1.97, "RPBE": -3.16, "r²SCAN+rVV10 on a finer k-mesh": -1.91}, "agreement": "The slab's 3 methods with dispersion agree on the sign, and span 0.06 eV, or 3% of r²SCAN+rVV10's value. RPBE, without dispersion, has the same sign as r²SCAN+rVV10.", "zero_point_term_to_add_eV": {"r²SCAN+rVV10": 0.04}}], "states": {"about": "All of these are r²SCAN+rVV10's, unless a key names another method. An atom's number is its place in the cell, and a bonded neighbour is any atom within about 1.3 times the sum of the covalent radii, which at a saddle can be a mere contact. Energies count from the surface before the step, with any arriving gas far away. Stiff vibrations are the harmonic ones above 1300 cm⁻¹, of the atoms around the reacting bonds alone. A slab's gap and edges are those of the whole thin slab at its k-points, surface states and underside included, so they aren't the material's own. Those points omit Γ, so they can overstate even the slab's gap, and serve only to compare states. Where a molecule has no bound empty level, its LUMO is a state of its box. The dipole is the whole cell's, and is positive where its positive end is on top. Bader's charges are left out where their basins were doubtful, and on a slab with covalent bonds between like atoms, where their signs can mislead. Hirshfeld's are on another scale, and are usually several times smaller. ", "in_order": [{"state": "the surface before the step", "is": "a minimum", "lengths_Å": {"Si49–Si46": 2.35}, "bonded_neighbours_Å": {"Si46": "Si39 2.34, Si37 2.35, Si49 2.35, Si28 2.41", "Si49": "F87 1.58, F85 1.58, F73 1.59, Si46 2.35"}, "hirshfeld_charges_e": {"Si46": 0.0, "Si49": 0.46}, "gap_eV": {"r²SCAN+rVV10": 2.02, "HSE06-D3(BJ)": 2.46}, "band_edges_from_the_vacuum_eV": {"r²SCAN+rVV10": {"highest_filled": -7.05, "lowest_empty": -5.03}, "HSE06-D3(BJ)": {"highest_filled": -7.44, "lowest_empty": -4.97}}, "dipole_e_Å": -1.25}, {"state": "the arriving gas", "is": "a molecule of HCl", "lengths_Å": {"Cl89–H90": 1.28}, "stiff_vibrations_per_cm": [2979], "bonded_neighbours_Å": {"Cl89": "H90 1.28", "H90": "Cl89 1.28"}, "hirshfeld_charges_e": {"Cl89": -0.11, "H90": 0.11}, "homo_lumo_gap_eV": {"r²SCAN+rVV10": 7.79, "HSE06-D3(BJ)": 8.3}}, {"state": "the adsorbed complex", "is": "a minimum off the path, the lowest that was found with the gas whole, which may lie at another site", "energy_eV": -0.24, "lengths_Å": {"Cl89–H90": 1.28, "Cl89–Si56": 3.47, "Cl89–Si53": 3.58}, "stiff_vibrations_per_cm": [2949], "bonded_neighbours_Å": {"Si53": "F77 1.60, Si60 2.35, Si44 2.36, Si56 2.37", "Si56": "F80 1.58, F88 1.60, Si53 2.37, Si38 2.38", "Cl89": "H90 1.28", "H90": "Cl89 1.28"}, "hirshfeld_charges_e": {"Si53": 0.17, "Si56": 0.31, "Cl89": -0.04, "H90": 0.12}, "gap_eV": {"r²SCAN+rVV10": 2.02, "HSE06-D3(BJ)": 2.46}, "dipole_e_Å": -1.13}, {"state": "the surface after the step", "is": "a minimum", "lengths_Å": {"Si46–H90": 1.48}, "stiff_vibrations_per_cm": [2234], "bonded_neighbours_Å": {"Si46": "H90 1.48, Si37 2.33, Si28 2.34, Si39 2.36", "H90": "Si46 1.48"}, "hirshfeld_charges_e": {"Si46": 0.05, "H90": -0.07}, "gap_eV": {"r²SCAN+rVV10": 2.01, "HSE06-D3(BJ)": 2.46}, "band_edges_from_the_vacuum_eV": {"r²SCAN+rVV10": {"highest_filled": -7.02, "lowest_empty": -5.0}, "HSE06-D3(BJ)": {"highest_filled": -7.38, "lowest_empty": -4.92}}, "dipole_e_Å": -1.2}, {"state": "the leaving gas", "is": "a molecule of SiClF₃", "lengths_Å": {"Si49–Cl89": 2.0}, "bonded_neighbours_Å": {"Si49": "F73 1.57, F85 1.57, F87 1.57, Cl89 2.00", "Cl89": "Si49 2.00"}, "hirshfeld_charges_e": {"Si49": 0.6, "Cl89": -0.06}, "homo_lumo_gap_eV": {"r²SCAN+rVV10": 8.68, "HSE06-D3(BJ)": 9.21}}]}, "structures": {"about": "Positions in Å of the reacting groups and the atoms that hold them, with the vacuum along +z. The minima and saddles are r²SCAN+rVV10's. The slab is periodic in its plane, so two bonded atoms may be printed a cell apart.", "the surface before the step": "Si28 5.77 4.06 11.18; Si37 3.80 1.26 12.99; Si39 7.71 1.22 12.95; Si46 5.77 2.53 13.05; Si49 5.74 2.86 15.38; F73 5.81 1.40 16.00; F85 6.85 3.60 16.23; F87 4.32 3.35 15.89", "the surface after the step": "Si28 5.76 4.07 11.03; Si37 3.83 1.28 12.89; Si39 7.69 1.38 13.00; Si46 5.71 2.67 12.89; H90 5.50 3.52 14.08"}, "run_times": ["r²SCAN+rVV10 relaxation in VASP, with the learned potential PET-MAD choosing the steps, 2 runs (84 atoms): 562 to 653 s each on 16 vCPUs (AMD EPYC).", "r²SCAN+rVV10 single point in VASP, after a rough start in RPBE, 19 runs (84 to 90 atoms): 238 to 724 s each on 32 vCPUs (AMD EPYC, Intel Xeon).", "search for the lowest product with the learned potential PET-MAD and D3(BJ), 3 runs (86 to 90 atoms): 164 to 288 s each on 16 vCPUs (AMD EPYC, Intel Xeon).", "r²SCAN+rVV10 relaxation of a molecule in VASP, with the learned potential PET-MAD choosing the steps, 4 runs (2 to 5 atoms): 57 to 233 s each on 8 vCPUs (AMD EPYC, Intel Xeon).", "r²SCAN+rVV10 single point of a molecule in VASP, after a rough start in RPBE, 6 runs (2 to 5 atoms): 37 to 151 s each on 8 vCPUs (AMD EPYC, Intel Xeon).", "r²SCAN+rVV10 relaxation in VASP, with the learned potential PET-MAD choosing the steps, 13 runs (85 to 90 atoms): 391 to 1,467 s each on 32 vCPUs (AMD EPYC, Intel Xeon).", "relaxations with the learned potential PET-MAD and D3(BJ) (88 atoms): 258 s on 8 vCPUs (AMD EPYC).", "search for the step's paths with the learned potential PET-MAD and D3(BJ), 2 runs (90 atoms): 2,232 to 3,375 s each on 16 vCPUs (AMD EPYC).", "starts for a second search with the learned potential PET-MAD and D3(BJ), 2 runs (90 atoms): 277 to 366 s each on 8 vCPUs (AMD EPYC).", "searches for saddles and their ends with a learned potential, and not DFT, 2 runs (90 atoms): 122 to 130 s each on one shared H100.", "single points on a second search's paths with the learned potential PET-MAD and D3(BJ), 2 runs (90 atoms): 76 to 88 s each on 4 vCPUs (AMD EPYC, Intel Xeon).", "r²SCAN+rVV10 search for saddles and their ends in VASP, with the learned potential PET-MAD choosing the steps, 2 runs (90 atoms): 32,008 to 86,412 s each on 32 vCPUs (AMD EPYC).", "r²SCAN+rVV10 relaxation in VASP, by BFGS steps (90 atoms): 1,681 s on 32 vCPUs (AMD EPYC).", "first guesses at the step's saddles with the learned potential PET-MAD and D3(BJ) (90 atoms): 209 s on 16 vCPUs (AMD EPYC).", "relaxations with a learned potential, and not DFT (85 atoms): 11 s on one shared H100.", "checks of the proposed structures with the learned potential PET-MAD and D3(BJ) (90 atoms): 87 s on 8 vCPUs (AMD EPYC).", "rev-vdW-DF2 single point of a molecule in VASP, after a rough start in RPBE, 2 runs (2 to 5 atoms): 46 to 48 s each on 8 vCPUs (AMD EPYC).", "RPBE single point of a molecule in VASP, after a rough start in RPBE, 2 runs (2 to 5 atoms): 22 to 26 s each on 8 vCPUs (AMD EPYC).", "HSE06-D3(BJ) single point of a molecule in VASP, after a rough start in RPBE, 2 runs (2 to 5 atoms): 37 s each on 8 vCPUs (AMD EPYC).", "rev-vdW-DF2 single point in VASP, after a rough start in RPBE, 3 runs (85 to 90 atoms): 210 to 291 s each on 16 vCPUs (AMD EPYC).", "RPBE single point in VASP, after a rough start in RPBE, 3 runs (85 to 90 atoms): 183 to 553 s each on 16 vCPUs (AMD EPYC, Intel Xeon).", "HSE06-D3(BJ) single point in VASP, after a rough start in RPBE, 3 runs (85 to 90 atoms): 1,102 to 1,612 s each on 32 vCPUs (AMD EPYC, Intel Xeon).", "r²SCAN+rVV10 force constants by finite differences in VASP, 3 runs (85 to 90 atoms): 3,055 to 5,691 s each on 32 vCPUs (AMD EPYC, Intel Xeon).", "r²SCAN+rVV10 force constants by finite differences in VASP, 2 runs (2 to 5 atoms): 359 to 865 s each on 8 vCPUs (AMD EPYC)."]}